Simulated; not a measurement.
{"material": "amorphous SiO₂/largely crystalline HfO₂ with an oxide layer of 75% Ga and 25% Be", "family": "dipole layers between amorphous silica and largely crystalline hafnia", "design": {"dopant": "Be", "codopant": "Ga", "share": 75}, "added_cations_1e14_per_cm2": {"Be": 1.81, "Ga": 5.44}, "method": "Learned potentials made this structure. NEP89 quenched the two films, and PET-MAD relaxed them, and then, with every mass set to 25 u, melted the middle of the stack at 5000 K, held it at 3200 K for 4.5 ps, cooled it to 1400 K in 9 ps and then to 100 K, and relaxed it. r²SCAN at 500 eV (PAW, Γ point, dipole correction) then relaxed it for up to 12 steps, towards 0.12 eV/Å. Atoms tagged 0 stayed where the potentials put them, and those tagged 2 moved as one body. The undoped stacks' and crystalline oxides' values were calculated beforehand in the DFT code, with the same PAW files. A threshold shift is the vacuum step of a blank, which is the same stack with a layer of HfO₂, less this stack's.", "check_against_measurements": "This method missed its check: for six elements, differences between mean shifts were 0.32 V off, where 0.25 was allowed and predicting no change gives 0.44. That supports a large change's direction, and not its size. The other quantities are unchecked. No measured shift was compared for Be. No measured shift was compared for Ga.", "limits": "There is no silicon channel, gate metal or fixed charge, and the layer was put at the interface by hand. The potentials have no explicit long-range electrostatics. PET-MAD's energies favour large dipoles more than r²SCAN's do, so it probably exaggerates differences between layers. The slab's free faces can set its gap. The melt's height is fixed by an assumed volume for each oxide, which the added thickness mostly repeats.", "note": "This is one small glass. Its step scatters from glass to glass by 0.6 to 1.2 V, depending on the layer, so only the mean of many is a prediction. A state's shares are as the DFT code divides it among the atoms, and another division would give other shares.", "zero_of_the_shifts": "The blank only adds HfO₂ to HfO₂, which should shift nothing, yet its vacuum step lies 0.26 ± 0.05 V from that of the stack with no layer, for an unknown cause. So the zero of these shifts is unsure by about that much, and those from the blank were mostly more negative than the measured ones.", "threshold_shift_of_all_cells_V": {"mean": 0.163, "standard_error": 0.08, "cells": 128, "mean_from_the_stack_with_no_layer": 0.428}, "r2SCAN": {"vacuum_step_hafnia_less_silica_eV": -0.701, "slab_gap_eV": 4.027, "highest_filled_state_shares": {"O": 0.95, "Si": 0.0, "Hf": 0.04, "Ga": 0.0, "Be": 0.0}, "lowest_empty_state_shares": {"O": 0.59, "Si": 0.06, "Hf": 0.04, "Ga": 0.28, "Be": 0.02}, "threshold_shift_V": -0.589, "largest_force_left_eV_per_angstrom": 0.084, "dopants": {"Be": {"effective_coordination_number": 3.36, "oxygen_bond_angstrom": 1.578, "share_of_its_oxygens_on_Si": 0.43, "share_of_its_oxygens_on_Hf": 0.71}, "Ga": {"effective_coordination_number": 3.86, "oxygen_bond_angstrom": 1.845, "share_of_its_oxygens_on_Si": 0.4, "share_of_its_oxygens_on_Hf": 0.6}}, "Si_O_Si_bridges": 43, "oxygens_on_one_Si": 10, "O_O_bonds": 0}, "structure_from_the_learned_potentials": {"cell_angstrom": [10.5, 10.5, 28.0], "elements": "O O O Si O Si Si Si Si O O O Si O O Si O O Si O Si O O Si O Si O Si O Si O O O O O Si O O Si O Si O O O O O O Si O O O O O O O Si O Si Si Si Si O Si O O O O O Si O O O O Hf O Hf Hf O O O O O O O O O Hf Hf O O O Hf O Hf O O O O Hf O Hf O O O Hf O Hf Hf O O O O Hf Hf Hf O Hf Hf O Hf O O O Hf Hf Hf O O O Hf O Hf O O O O O O O O Hf O O O O Ga Ga O O Ga O O O Ga Ga O O Be O O Be Ga O", "tags": "1010011110010111110000110000100011111101010100100001000111101011010101002212212212222111212111222221221121112122122111121111221212211121211112221111111111111111111", "positions_angstrom": [[0.362, 4.105, 10.032], [8.64, 5.703, 7.416], [1.916, 9.71, 8.967], [5.654, 4.928, 6.606], [6.681, 10.021, 8.715], [6.306, 1.091, 8.955], [1.619, 6.291, 14.132], [2.712, 6.375, 11.355], [1.535, 4.776, 9.141], [6.353, 4.644, 8.052], [8.553, 8.902, 7.297], [1.035, 4.812, 14.429], [1.719, 0.686, 8.397], [7.978, 0.755, 11.896], [9.443, 6.069, 11.306], [9.012, 10.059, 11.469], [5.113, 0.922, 10.048], [10.374, 10.318, 12.282], [2.967, 1.622, 5.827], [2.766, 3.223, 5.516], [8.082, 9.222, 8.795], [2.188, 3.916, 7.885], [8.008, 7.755, 9.528], [0.538, 0.652, 13.513], [8.873, 7.211, 5.268], [7.969, 4.474, 8.262], [9.904, 9.843, 5.256], [2.728, 4.519, 6.47], [0.695, 7.474, 14.699], [0.227, 0.651, 5.797], [0.451, 7.987, 6.638], [4.494, 1.259, 5.334], [6.504, 3.034, 11.975], [9.091, 10.056, 9.816], [8.228, 4.582, 9.789], [2.822, 8.427, 9.169], [1.718, 1.517, 9.833], [5.448, 9.366, 11.893], [8.563, 2.838, 5.874], [2.681, 5.238, 10.188], [8.208, 5.837, 5.845], [7.415, 1.991, 9.703], [2.876, 1.287, 7.422], [3.433, 2.83, 11.363], [8.455, 3.114, 7.488], [5.592, 3.574, 5.74], [5.564, 7.004, 14.228], [9.53, 8.482, 6.084], [0.432, 0.506, 7.413], [6.58, 5.996, 5.797], [1.726, 0.815, 5.135], [2.376, 7.736, 10.541], [4.114, 5.325, 6.731], [0.811, 6.047, 8.424], [7.326, 1.817, 5.459], [8.261, 7.206, 11.06], [4.334, 8.938, 9.502], [2.425, 1.598, 11.312], [4.582, 10.034, 10.639], [1.43, 6.865, 7.172], [7.724, 2.274, 11.317], [1.761, 5.754, 6.021], [9.486, 4.515, 10.791], [9.077, 3.17, 11.624], [8.563, 4.352, 5.189], [3.332, 0.144, 11.576], [5.712, 1.647, 7.573], [4.153, 6.374, 12.118], [5.797, 2.002, 6.002], [8.566, 8.566, 11.919], [2.737, 7.598, 7.802], [9.898, 2.016, 5.493], [8.143, 3.012, 21.051], [9.617, 10.011, 22.436], [6.031, 9.077, 16.718], [9.619, 3.011, 22.436], [1.78, 8.261, 21.333], [6.82, 8.166, 19.199], [0.413, 4.759, 22.804], [2.893, 6.511, 21.048], [9.71, 3.591, 16.764], [5.614, 6.513, 20.854], [8.472, 1.262, 22.864], [3.22, 4.761, 22.862], [8.141, 6.514, 21.052], [3.167, 6.462, 14.646], [4.967, 2.627, 18.837], [2.7, 9.739, 18.327], [0.412, 8.262, 22.807], [7.175, 1.451, 15.614], [5.613, 10.011, 20.855], [5.898, 9.988, 18.634], [4.319, 8.606, 18.784], [0.152, 6.511, 18.713], [0.366, 3.01, 20.848], [5.661, 1.261, 22.811], [2.895, 3.011, 21.048], [8.472, 8.263, 22.865], [4.367, 3.01, 22.438], [3.027, 9.068, 16.43], [7.03, 1.262, 21.34], [3.219, 1.262, 22.861], [1.288, 6.01, 17.098], [10.025, 1.25, 14.605], [7.032, 4.762, 21.338], [8.087, 10.171, 17.961], [5.42, 6.408, 18.755], [10.13, 10.163, 18.891], [0.364, 10.01, 20.849], [6.833, 4.856, 19.084], [0.364, 6.512, 20.849], [8.473, 4.764, 22.864], [7.985, 8.197, 17.303], [7.028, 8.263, 21.341], [1.782, 4.76, 21.333], [1.455, 1.014, 19.201], [4.659, 7.79, 15.88], [8.863, 0.888, 16.252], [1.568, 4.856, 19.316], [4.364, 10.011, 22.439], [1.566, 8.308, 19.233], [6.642, 6.585, 17.119], [9.59, 4.751, 18.954], [8.09, 4.922, 17.416], [1.781, 1.262, 21.332], [9.617, 6.512, 22.436], [9.479, 8.238, 18.822], [5.661, 4.761, 22.808], [1.441, 10.114, 14.453], [4.364, 6.51, 22.438], [5.616, 3.01, 20.854], [5.966, 3.014, 15.244], [9.216, 6.536, 17.068], [1.86, 3.436, 17.221], [3.219, 8.261, 22.86], [4.161, 0.754, 18.503], [0.412, 1.262, 22.804], [6.555, 1.4, 19.217], [0.713, 9.853, 17.216], [5.071, 2.981, 16.932], [0.34, 3.102, 18.618], [2.892, 10.012, 21.049], [8.141, 10.012, 21.052], [5.66, 8.261, 22.813], [4.039, 6.397, 17.219], [0.675, 4.46, 16.104], [0.324, 8.943, 15.611], [4.063, 9.262, 14.29], [4.923, 1.68, 13.741], [2.798, 5.045, 17.851], [4.824, 4.298, 13.911], [9.628, 1.521, 18.138], [4.24, 4.597, 18.975], [4.672, 0.024, 13.241], [4.782, 3.14, 12.494], [9.017, 9.312, 15.762], [6.89, 6.602, 11.597], [4.396, 5.823, 13.852], [1.604, 6.272, 12.492], [7.3, 4.288, 15.727], [2.778, 9.607, 15.022], [5.627, 7.48, 12.46], [1.523, 1.644, 12.663]]}, "structure_after_r2SCAN": {"cell_angstrom": [10.5, 10.5, 28.0], "elements": "O O O Si O Si Si Si Si O O O Si O O Si O O Si O Si O O Si O Si O Si O Si O O O O O Si O O Si O Si O O O O O O Si O O O O O O O Si O Si Si Si Si O Si O O O O O Si O O O O Hf O Hf Hf O O O O O O O O O Hf Hf O O O Hf O Hf O O O O Hf O Hf O O O Hf O Hf Hf O O O O Hf Hf Hf O Hf Hf O Hf O O O Hf Hf Hf O O O Hf O Hf O O O O O O O O Hf O O O O Ga Ga O O Ga O O O Ga Ga O O Be O O Be Ga O", "tags": "1010011110010111110000110000100011111101010100100001000111101011010101002212212212222111212111222221221121112122122111121111221212211121211112221111111111111111111", "positions_angstrom": [[0.331, 4.128, 10.047], [8.64, 5.703, 7.416], [1.97, 9.719, 8.948], [5.654, 4.928, 6.606], [6.681, 10.021, 8.715], [6.273, 1.078, 8.963], [1.392, 6.146, 14.017], [2.627, 6.34, 11.306], [1.512, 4.762, 9.132], [6.353, 4.644, 8.052], [8.553, 8.902, 7.297], [0.767, 4.678, 14.285], [1.719, 0.686, 8.397], [7.912, 0.742, 11.872], [9.357, 6.071, 11.331], [8.935, 10.05, 11.434], [5.071, 0.879, 10.043], [10.323, 10.294, 12.182], [2.967, 1.622, 5.827], [2.766, 3.223, 5.516], [8.082, 9.222, 8.795], [2.188, 3.916, 7.885], [7.989, 7.75, 9.517], [0.405, 0.596, 13.467], [8.873, 7.211, 5.268], [7.969, 4.474, 8.262], [9.904, 9.843, 5.256], [2.728, 4.519, 6.47], [0.459, 7.346, 14.525], [0.227, 0.651, 5.797], [0.451, 7.987, 6.638], [4.494, 1.259, 5.334], [6.427, 2.994, 11.993], [9.08, 10.059, 9.794], [8.215, 4.58, 9.785], [2.818, 8.406, 9.177], [1.594, 1.493, 9.825], [5.362, 9.335, 11.932], [8.563, 2.838, 5.874], [2.688, 5.224, 10.131], [8.208, 5.837, 5.845], [7.359, 2.007, 9.707], [2.876, 1.287, 7.422], [3.312, 2.786, 11.271], [8.455, 3.114, 7.488], [5.592, 3.574, 5.74], [5.364, 6.893, 14.208], [9.53, 8.482, 6.084], [0.432, 0.506, 7.413], [6.58, 5.996, 5.797], [1.726, 0.815, 5.135], [2.287, 7.717, 10.521], [4.114, 5.325, 6.731], [0.811, 6.047, 8.424], [7.326, 1.817, 5.459], [8.179, 7.203, 11.057], [4.333, 8.868, 9.547], [2.318, 1.546, 11.299], [4.534, 10.003, 10.657], [1.43, 6.865, 7.172], [7.665, 2.27, 11.323], [1.761, 5.754, 6.021], [9.45, 4.52, 10.816], [9.015, 3.172, 11.632], [8.563, 4.352, 5.189], [3.234, 0.097, 11.526], [5.712, 1.647, 7.573], [4.046, 6.352, 12.087], [5.797, 2.002, 6.002], [8.457, 8.577, 11.903], [2.737, 7.598, 7.802], [9.898, 2.016, 5.493], [7.724, 2.777, 20.91], [9.198, 9.776, 22.295], [5.707, 8.928, 16.58], [9.2, 2.776, 22.295], [1.36, 8.026, 21.192], [6.442, 7.955, 19.056], [-0.006, 4.524, 22.663], [2.474, 6.276, 20.907], [9.371, 3.386, 16.604], [5.194, 6.278, 20.713], [8.052, 1.028, 22.724], [2.801, 4.526, 22.721], [7.722, 6.28, 20.911], [2.935, 6.325, 14.54], [4.605, 2.407, 18.687], [2.325, 9.526, 18.202], [-0.007, 8.027, 22.666], [6.914, 1.292, 15.431], [5.193, 9.777, 20.714], [5.529, 9.769, 18.494], [3.952, 8.389, 18.603], [-0.218, 6.315, 18.563], [-0.053, 2.776, 20.707], [5.242, 1.026, 22.67], [2.476, 2.777, 20.907], [8.053, 8.029, 22.724], [3.947, 2.775, 22.297], [2.676, 8.831, 16.316], [6.611, 1.028, 21.199], [2.8, 1.027, 22.72], [0.922, 5.794, 16.951], [9.824, 1.151, 14.513], [6.612, 4.528, 21.197], [7.758, 9.972, 17.797], [5.055, 6.156, 18.631], [9.74, 9.95, 18.755], [-0.056, 9.775, 20.708], [6.444, 4.615, 18.929], [-0.055, 6.277, 20.708], [8.054, 4.529, 22.723], [7.635, 8.013, 17.136], [6.609, 8.028, 21.2], [1.363, 4.525, 21.192], [1.07, 0.782, 19.066], [4.337, 7.586, 15.838], [8.577, 0.712, 16.101], [1.178, 4.639, 19.168], [3.944, 9.776, 22.298], [1.177, 8.077, 19.086], [6.255, 6.406, 16.987], [9.206, 4.544, 18.79], [7.736, 4.734, 17.266], [1.362, 1.027, 21.191], [9.198, 6.277, 22.295], [9.093, 8.025, 18.672], [5.242, 4.526, 22.668], [1.212, 9.992, 14.391], [3.945, 6.275, 22.298], [5.197, 2.776, 20.713], [5.712, 2.877, 15.109], [8.851, 6.343, 16.911], [1.504, 3.222, 17.066], [2.8, 8.026, 22.719], [3.782, 0.547, 18.328], [-0.007, 1.028, 22.663], [6.182, 1.17, 19.079], [0.344, 9.651, 17.082], [4.832, 2.806, 16.802], [-0.034, 2.899, 18.466], [2.472, 9.777, 20.908], [7.722, 9.778, 20.911], [5.241, 8.026, 22.672], [3.662, 6.155, 17.122], [0.333, 4.254, 15.934], [0.015, 8.782, 15.454], [3.818, 9.133, 14.229], [4.716, 1.607, 13.621], [2.426, 4.816, 17.721], [4.606, 4.221, 13.807], [9.261, 1.327, 18.005], [3.85, 4.346, 18.856], [4.49, -0.08, 13.268], [4.668, 3.086, 12.381], [8.701, 9.13, 15.574], [6.792, 6.607, 11.562], [4.204, 5.742, 13.744], [1.473, 6.13, 12.377], [7.055, 4.15, 15.526], [2.514, 9.426, 14.932], [5.53, 7.43, 12.474], [1.448, 1.589, 12.677]]}, "run_times": ["melt and quench of 2 cells with the learned potential PET-MAD, 64 runs (163 atoms): 2,956 to 6,486 s each on 4 vCPUs (AMD EPYC).", "r²SCAN relaxation, 128 runs (163 atoms): 114 to 1,093 s each on 16 vCPUs (AMD EPYC, Intel Xeon).", "HSE06 single point, 4 runs (163 atoms): 380 to 1,127 s each on 16 vCPUs (AMD EPYC, Intel Xeon)."]}